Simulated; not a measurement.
{"formula": "MoSnSb", "space_group": "Fddd", "property": "plasma frequency and Fermi velocity", "method": {"name": "r²SCAN", "program": "The DFT code and BoltzTraP2 26.3.1", "known_error": "In our tests on 28 metals, its plasma frequencies missed the measured ones by 13% in the median and were mostly too high, most of all in the magnets Fe and FeSn, at 1.7 and 2.6 times the measured."}, "notes": ["BoltzTraP2 interpolated the bands from 990 irreducible k-points. The sums over the Fermi surface are at 300 K, without spin–orbit coupling. The plasma frequency is Drude's, unscreened. All electrons are taken to have one mean free path λ, which isn't calculated. Correlations that make electrons heavier are left out."], "structure": {"origin_choice": 2, "cell": {"a": 5.708, "b": 9.801, "c": 18.157}, "sites": [["Mo", "16g", 0.125, 0.125, 0.2554], ["Sn", "16g", 0.125, 0.125, 0.5455], ["Sb", "16f", 0.125, 0.2819, 0.125]], "relaxed_in": "r²SCAN", "starting_structure": "a calculated one from the Alexandria database"}, "values": {"plasma_frequency_eV": 2.98, "rms_fermi_velocity_1e5_m_per_s": 3.08, "resistivity_times_mean_free_path_1e-16_ohm_m2": 19.0, "lowest_plasma_frequency_eV": 2.2, "highest_plasma_frequency_eV": 3.53, "resistivity_times_mean_free_path_along_best_axis_1e-16_ohm_m2": 14.4, "resistivity_times_mean_free_path_along_worst_axis_1e-16_ohm_m2": 30.0}, "ground_state": {"method": "r²SCAN", "program": "dft", "energy_above_hull_meV_per_atom": 127, "magnetic_order": "none"}, "notes_on_the_results": {"notes": ["The plasma frequency is 3.53 eV along a, 3.05 along b and 2.20 along c, with a root mean square of 2.98. On their own k-mesh, these sums have 0.76 states per eV and atom at the Fermi level.", "The resistivity times λ is 14.4 × 10⁻¹⁶ Ω m² along a, 18.0 along b and 30.0 along c, with a harmonic mean of 19.0."]}, "run_times": {"this_property": ["r²SCAN single point with band energies, 7 runs (12 atoms, 192 k-points): from 7 s (bands at 60 k-points) to 69 s (bands at 990 k-points) on 16 vCPUs, summing to 3.6 min.", "BoltzTraP2, band interpolation and Boltzmann transport, 4 runs (12 atoms, 7 bands): from 3 s (60 irreducible k-points) to 10 s (990 irreducible k-points) on 4 vCPUs (AMD EPYC), summing to 22 s.", "Together these used 59 vCPU-minutes."]}}